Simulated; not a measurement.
{"formula": "Y3RhPt2ZnIn2", "space_group": "Amm2", "property": "optical response and colour of a metal", "method": {"name": "r²SCAN", "program": "dft", "known_error": "In our tests on 21 metals, its reflectance near 633 nm missed the measured one by 4 percentage points in the median, but by 19 to 28 in copper, TiN and AuAl₂, and in an earlier test by 38 in VN."}, "notes": ["The spectrum is that of independent particles, without local fields or spin–orbit coupling. The free electrons' damping isn't calculated, but taken as 0.1 eV. The transitions between bands are smeared by 0.1 eV, and their lifetimes, which would smooth peaks and dips, are left out.", "A reflectance is a flat surface's at normal incidence, and the colour is that of its mirror reflection in daylight. They and ε are means over polarisations. The film is free-standing and has that mean ε, and the sunlight is AM1.5G. The sphere is far smaller than the wavelength, and a value for a range is a mean over photon energy. The dip is the lowest clear local minimum from 390 to 750 nm, and its place is only rough.", "The lowest plasmon is taken as the first energy at which ε₁ rises through zero with an ε₂ under 2, or under 5 if that zero is sharp. The strongest peak of energy loss can lie far higher. Over 8 eV ε₁ often grazes zero, so the plasmon can be many eV wide, and another zero could have counted. Its energy hasn't been tested against measurement."], "structure": {"cell": {"a": 3.829, "b": 12.943, "c": 7.55}, "sites": [["Y", "2a", 0, 0, 0], ["Y", "4d", 0, 0.198, 0.3696], ["Rh", "2a", 0, 0, 0.5499], ["Pt", "4e", 0.5, 0.1675, 0.0756], ["Zn", "2b", 0.5, 0, 0.3173], ["In", "4e", 0.5, 0.122, 0.7034]], "relaxed_in": "r²SCAN", "starting_structure": "a calculated one from the Open Quantum Materials Database"}, "values": {"unscreened_plasma_energy_of_free_electrons_eV": 3.74, "least_unscreened_plasma_energy_over_polarisations_eV": 3.16, "polarisation_of_plasmon_and_onset": "along a", "lowest_plasmon_eV": 13.15, "interband_onset_eV": null, "reflectance_percent": {"450 nm": 50, "550 nm": 40, "633 nm": 47, "650 nm": 48}, "permittivity_at_633_nm": {"ε1": -0.66, "ε2": 12}, "dip_in_reflectance": {"wavelength_nm": 560, "reflectance_percent": 40}, "interband_ε2": {"0.5 eV": 83, "0.75 eV": 49, "1 eV": 31, "1.25 eV": 22, "1.5 eV": 16, "2 eV": 12, "3 eV": 12, "5 eV": 7.9}, "plasmonic_quality_−ε1/ε2_at_633_nm": 0.05, "colour_CIELAB": {"L*": 72, "a*": 4, "b*": -7, "C*": 8}, "sunlight_absorbed_by_an_opaque_piece_percent": 42, "daylight_through_a_10_nm_film_percent": 33, "width_of_hyperbolic_range_eV": 0.0, "absorption_of_a_small_sphere_in_water_um2_per_um3": {"400 to 700 nm": 17, "700 to 1350 nm": 7.2}, "mean_interband_ε2_from_800_to_2500_nm": 36}, "ground_state": {"method": "r²SCAN", "program": "dft", "energy_above_hull_meV_per_atom": 12, "magnetic_order": "none"}, "notes_on_the_results": {"notes": ["The free electrons' plasma energy is 3.74 eV (4.5 along a, 3.4 along b and 3.2 along c). The plasmon is given for light polarised along a, where the crystal conducts best. That polarisation's ε₁ first rises through zero at 1.86 eV, but with an ε₂ of 13 that is too damped to count as a plasmon. The lowest zero that is sharp, or has little loss, is the plasmon at 13.15 eV.", "Up to 8 eV, the mean ε₂ of the transitions between bands has a local peak of 18 at 2.5 eV. For light polarised along a, the ε₂ of the transitions between bands is already over 1 at 0.3 eV, the lowest energy that is looked at, so no onset is given. A clear window, in which it stays under 1 just above the plasmon, is looked for only where the plasmon lies under 5 eV.", "At 633 nm, by axis, ε is 1.1 + 13i along a, −1.3 + 13i along b and −1.8 + 12i along c. Depending on the polarisation, it reflects 44% along a, 48% along b and 49% along c, a contrast of 4 points by the unrounded values.", "Between 0.5 and 5 eV, a small sphere of it in water absorbs with its most prominent peak at 2.08 eV, where its cross-section for each volume is 17 μm² per μm³ and ε is 0.19 + 10i for the polarisation that absorbs most. By 5 eV that cross-section has risen further, to 66. The sphere's plasmon needs ε₁ near −3.5 and a small ε₂.", "From 3.37 eV to 4.04 eV, ε₁ is negative for one polarisation and positive for another, and that is the widest of several such stretches. But to count as hyperbolic it has to be larger in size than ε₂ in both, and no such range is 0.05 eV wide. Within that stretch it comes nearest at 3.62 eV, where ε is 0.25 + 10i along a, −1.7 + 10i along b and 1.7 + 9.7i along c."]}, "run_times": {"this_property": ["r²SCAN single point with independent-particle optics (9 atoms, 360 k-points, 90-point k-mesh for the optics, 149 bands, k·p interpolation between the k-points): 2.0 min on 4 vCPUs (AMD EPYC)."]}}